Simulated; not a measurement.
{"formula": "Cu(NH3)2CO3", "space_group": "P2_1/c", "property": "magnetic ground state among collinear orders", "method": {"name": "r²SCAN+U+rVV10 (U = 3 eV on Cu)", "program": "dft", "known_error": "It can choose the wrong order, or give one to a crystal that really has none, and on three antiferromagnets of divalent Cu in our tests, r²SCAN with a U made the strongest coupling 1.3 to 1.9 times the measured one. Its competing phases and elements may have used one too. Put on one zero, their energies agreed within 0.13 meV per atom in nine of ten, but about one magnetic run in fifty ended in another state."}, "notes": ["The moments are spins alone, and a site's is that within a sphere whose radius is about 0.4 of its atom's shortest bond.", "A label such as O1 counts that element's sites, in the structure's order.", "In our tests on ten oxides and oxychlorides of divalent Cu, the gap in r²SCAN with a U missed measured ones by 0.4 eV on average, and was from 1.0 too narrow to 0.4 too wide."], "caution": "Some of these results are doubtful; see the notes after them.", "values": {"magnetic_order": "antiferromagnetic", "kind_of_order_is_decided_in_this_method": true, "net_moment_μB_per_formula_unit": 0.0, "site_moments_μB": {"Cu": [0.65, -0.65], "O1": [0.07, -0.07], "O3": [0.07, -0.07]}, "list_of_orders": [{"order": "the ground state's order (spins opposed in all of the Cu–Cu pairs at 3.32 Å, all at 5.09 Å, all at 5.20 Å and all at 5.40 Å)", "energy_meV_per_magnetic_atom": -1.1}, {"order": "spins opposed in all of the Cu–Cu pairs at 3.32 Å, none at 5.09 Å, half at 5.20 Å and all at 5.40 Å", "energy_meV_per_magnetic_atom": -1.0}, {"order": "spins opposed in all of the Cu–Cu pairs at 3.32 Å, all at 5.09 Å, none at 5.20 Å and all at 5.40 Å", "energy_meV_per_magnetic_atom": -0.9}, {"order": "spins opposed in all of the Cu–Cu pairs at 3.32 Å, all at 5.09 Å, none at 5.20 Å and none at 5.40 Å", "energy_meV_per_magnetic_atom": -0.7}, {"order": "parallel spins", "energy_meV_per_magnetic_atom": 0}]}, "structure": {"cell": {"a": 5.598, "b": 10.552, "c": 7.182, "beta": 96.78}, "sites": [["Cu", "4e", 0.1343, 0.0717, 0.1903], ["C", "4e", 0.2694, 0.2541, 0.518], ["O", "4e", 0.0628, 0.2436, 0.0841], ["O", "4e", 0.3512, 0.1563, 0.4472], ["O", "4e", 0.3858, 0.139, 0.0346], ["N", "4e", 0.185, 0.5384, 0.2213], ["N", "4e", 0.2645, 0.6012, 0.7349], ["H", "4e", 0.1343, 0.6637, 0.7624], ["H", "4e", 0.1813, 0.0211, 0.6088], ["H", "4e", 0.2895, 0.0062, 0.8279], ["H", "4e", 0.2776, 0.6173, 0.1909], ["H", "4e", 0.348, 0.6331, 0.6247], ["H", "4e", 0.3904, 0.6026, 0.8504]], "relaxed_in": "r²SCAN+U+rVV10 (U = 3 eV on Cu)", "starting_structure": "a calculated one from the Materials Project"}, "ground_state": {"method": "r²SCAN+U+rVV10", "program": "dft", "energy_above_hull_meV_per_atom": 38}, "notes_on_the_results": {"notes": ["By their coarse meshes of k-points, the list's energies can be several meV off.", "The lowest calculated mixture of competing phases rests on the fitted energy of Cu, with which that metal's compounds are usually off by 0.1 eV for each of its atoms, and seldom by over 0.3. Alloys and other metal-rich compounds of Cu are left out in r²SCAN+U+rVV10, and one of them might lower the mixture.", "Spins are opposed in all of the Cu–Cu pairs at 3.32 Å. The spins form alternating (010) layers, 1.5 to 3.8 Å apart.", "This is the lowest state found from 19 collinear starts. The list's distances and energies, per Cu, are from rougher runs with fewer k-points, on the structure relaxed from parallel spins. With the full k-points, and relaxed only where that promised a gain, this state lies 1.1 meV per Cu below parallel spins. Relaxing this order promised next to no gain, so its structure is the one to which the parallel start relaxed. The list leaves out further states, from −0.5 up.", "The electrons with a U may settle in several states, and this is the lowest that a search found in this cell."]}}